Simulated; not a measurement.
{"formula": "BaSiO3", "space_group": "P2_12_12_1", "property": "orbital make-up of the electronic states", "method": {"name": "r²SCAN, with Löwdin's projections of the states", "program": "our DFT code", "known_error": "In our tests on 61 crystals, our DFT code and VASP agreed within 0.05 eV on a centre and 1 point on a share nine times in ten, but another choice of orbitals often changes a share by 10 to 60% of itself, and typically moves a centre by 0.1 eV, or by 0.3 for an early metal's d and 0.7 for a metal's p."}, "notes": ["Our DFT code projects the states on free atoms' orbitals, made orthogonal by Löwdin's method, and our own script averages over energy, so counts and shares are approximate.", "A shell's centre is the mean energy of the middle 80% of its filled states, over all its element's atoms, and its marks are the means around their 10% and 90% points. Its count includes its share of the bonds, so a formally empty shell has one too.", "What a shell has below the lowest energy that is counted, as in the 2s bands of N, O and F, is left out, so its count can be short.", "Energies are from the valence-band top, and states are counted down to −12 eV, or −17 for Ba 5p. A shell may have gaps between its marks, so its centre is a mean and needn't be a level. Weight in a distant band can pull a mark far out, and the centre too.", "The shares of the highest filled and the lowest empty state are means over any states that are degenerate with them. Those within 0.3 eV can differ, since a flatter band nearby can outweigh that state.", "The empty d shell of Ba is projected on for the shares, and not for the counts.", "The d shell of Ba is wide enough to take in part of the neighbours' states, so its weight in the filled states can be too high.", "These states are calculated without spin–orbit coupling, which would split Ba 5p.", "The remaining notes are on the crystal's structure and ground state.", "A real form can lie above another if it is made at high pressure or temperature. DFT can also misrank two forms, as r²SCAN puts rutile above anatase, and hcp Co above bcc.", "The gap in r²SCAN is typically 20 to 30% too narrow, by our tests."], "caution": "Some of these results are doubtful; see the notes after them.", "values": {"filled_shells": {"Ba 5p": {"electrons_per_atom": 5.9, "centre_eV": -10.1, "lower_mark_eV": -10.3, "upper_mark_eV": -9.2}, "Si 3p": {"electrons_per_atom": 0.9, "centre_eV": -3.83, "lower_mark_eV": -7.1, "upper_mark_eV": -1.3}, "O 2p": {"electrons_per_atom": 5.2, "centre_eV": -1.99, "lower_mark_eV": -5.4, "upper_mark_eV": -0.3}}, "shares_within_0.3_eV_of_the_valence_band_top_percent": {"O 2p": 94, "Ba 5d": 3, "the rest": 3}, "shares_within_0.3_eV_of_the_conduction_band_bottom_percent": {"Ba 5d": 4, "O 2p": 3, "Si 3p": 1, "the rest": 93}, "shares_of_the_highest_filled_state_percent": {"O 2p": 96, "Ba 5d": 1, "the rest": 3}, "shares_of_the_lowest_empty_state_percent": {"Ba 5d": 3, "O 2p": 1, "the rest": 96}}, "structure": {"cell": {"a": 4.589, "b": 5.617, "c": 12.473}, "sites": [["Ba", "4a", 0.2292, 0.1868, 0.1425], ["Si", "4a", 0.176, 0.8005, 0.9266], ["O", "4a", 0.177, 0.28, 0.5433], ["O", "4a", 0.2413, 0.0762, 0.9041], ["O", "4a", 0.2435, 0.6142, 0.8328]], "relaxed_in": "r²SCAN", "starting_structure": "a calculated one from the Materials Project"}, "ground_state": {"method": "r²SCAN", "program": "our DFT code", "energy_above_hull_meV_per_atom": 15, "magnetic_order": "none"}, "notes_on_the_results": {"notes": ["The highest energy at which Ba 5p holds most of the states is −9.84 eV, and the next band begins 2.10 eV above that.", "The rest of the states lies in shells that aren't named, such as most elements' outer s, or in no orbital, as between the atoms. At the conduction-band bottom it is so large that the named shells are a poor description. Most metals' empty p shells aren't projected on, so their neighbours' counts and shares take in part of that weight.", "The remaining notes are on the crystal's structure and ground state.", "The crystal lies 15 meV per atom above another structure of this formula, one from the Materials Project in space group C2/c."]}, "run_times": {"this_property": ["Our DFT code, r²SCAN single point with density of states, 2 runs (20 atoms, 90 k-points, 600-point k-mesh for the density of states): 81 to 88 s each on 16 vCPUs (AMD EPYC).", "Of these, the runs added for the analysis of the shells used 22 vCPU-minutes.", "Of these, the runs added for the analysis of the band edges used 23 vCPU-minutes."]}}